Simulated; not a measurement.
{"formula": "Na4HgP2", "space_group": "R-3m", "property": "point defect", "of": {"defect": "Mg on Na's site", "site": ["Na", "6c", 0, 0, 0.2066]}, "method": {"name": "r²SCAN+rVV10 supercell at one k-point, searched from several starting structures in PBEsol, corrected for its size, and set against HSE06's band edges", "program": "VASP 6.6.1, with our DFT code for the band edges and the permittivity, and pydefect 0.10.1 for the correction"}, "notes": ["Charges from +1 to −1 were calculated, in a supercell of 56 atoms whose images lie 9.9 Å apart. There, at one mean-value k-point, away from Γ, VASP relaxed twelve defect structures with PBEsol, and then, with r²SCAN+rVV10, the best at each charge that the defect held. A relaxation stops, often at its first step in the second functional, once it is predicted to gain under 4 meV more in the first or 8 meV in the second, and that gain is counted. One that runs out of steps may have up to 50 meV left. The size correction (after Kumagai and Oba) uses a static permittivity of 6.9 to 11.9 by axis. Of two sites it is on the one that is lowest at a charge of +1, by 0.17 eV in PBEsol. Its other charges were started only there, and on another site its levels may differ.", "Only the nearest neighbours are listed, so longer bonds may be left out.", "The remaining notes are on the crystal's structure and ground state.", "Without spin–orbit coupling, a narrow gap in r²SCAN+rVV10 of a compound of Sb, Te, Hg or Tl can be too wide as well as too narrow."], "caution": "Some of these results are doubtful; see the notes after them.", "structure": {"cell": {"a": 4.949, "c": 25.442}, "sites": [["Na", "6c", 0, 0, 0.2066], ["Na", "6c", 0, 0, 0.4019], ["Hg", "3a", 0, 0, 0], ["P", "6c", 0, 0, 0.0937]], "relaxed_in": "r²SCAN+rVV10", "starting_structure": "a measured one from the Crystallography Open Database"}, "values": {"host_band_gap_eV": 1.58, "stable_charges": [1, 0], "further_charges_may_be_stable": true, "transition_levels": [{"charges": "+1/0", "above_valence_band_eV": null, "below_conduction_band_eV": null}], "formation_energy_with_fermi_level_at_valence_band_top_eV": {"+1": 0.12, "0": null}, "formation_energy_with_fermi_level_in_mid_gap_eV": 0.92, "growth_for_these_energies": {"favours_the_defect": "most", "chemical_potentials_from_elements_at_0_K_eV": {"Mg": -1.27, "Na": -0.48}, "in_equilibrium_with": ["solid NaHg₂ from the Materials Project", "solid Na₅P₄ (structure by analogy)", "solid NaMgP from our own calculations"]}}, "ground_state": {"method": "r²SCAN+rVV10", "program": "our DFT code", "energy_above_hull_meV_per_atom": 0, "magnetic_order": "none"}, "notes_on_the_results": {"notes": ["Aligned by the mean electrostatic potential, HSE06's valence-band top lies 0.25 eV below r²SCAN+rVV10's, and its conduction-band bottom 0.16 eV above r²SCAN+rVV10's, whose gap is 1.17 eV with the supercell's settings. These values leave out spin–orbit coupling, which narrows the ground state's gap by 0.06 eV. Unless it is said below, a deep level stays put while those edges move, so its depth changes by that edge's shift.", "The level (+1/0) isn't settled: at a charge of 0, the search for a trapped electron found only one that has at most a quarter of its orbital on any one atom, and whose depth this method can't give. Such a carrier can still be a small polaron that one atom shares with its neighbours. By r²SCAN or r²SCAN+rVV10, with the self-interaction taken out, most that we examined had over two thirds of their orbital on seven atoms. It isn't known whether the defect can turn negative.", "At a charge of +1, it has 4 P at 2.68 to 2.77 Å and 3 Na at 3.27 to 3.31 Å, where Na had 4 P at 2.87 to 2.98 Å and 3 Na at 3.22 Å.", "At a charge of −1 the extra electrons spread widely from each of the search's usual starting structures that settled in PBEsol, whose conduction band lies too low. So four distorted starting structures were relaxed again at a k-point where that band lies 0.27 eV higher. The lowest structure that kept those electrons localised wasn't the best at that charge back at the usual k-point. A DX centre isn't ruled out.", "These further numbers aren't settled. A state at a charge of 0 isn't counted, since a carrier might trap itself more deeply. If it is counted, then by r²SCAN+rVV10's own states, at +1, 0 and −1, (+1/0) lies 0.17 eV below the conduction-band bottom. A carrier in a wide orbital is counted from its band edge there, and moves with it from r²SCAN to HSE06. The energy of an electron in a wide orbital depends on the cell. At its one k-point, the perfect crystal's lowest empty level lies 0.27 eV above the conduction-band bottom. At a charge of 0 the search for a trapped electron found one that is bound by 0.55 eV, but only 18% of it lies on its leading atom. The distortion that traps the electron costs 0.33 eV, so that its light would peak at 0.70 eV.", "These numbers aren't settled, and are only for information. With the Fermi level at the valence-band top, the formation energy came out at 1.54 eV or less at a charge of 0. A bound isn't a run's energy, but that of the next charge with a weakly bound carrier added.", "With the Fermi level at the valence-band top, the formation energy is 3.39 eV at a charge of −1. By these runs that charge is never stable, and in a larger cell the defect may not keep it."], "on_the_method": {"known_error": "Twenty donors' levels were 0.15 eV from measured ones on average, but the seven deeper than 0.1 eV were 0.4 off and the worst 1.4; formation energies were 0.5 eV off for Schottky and Frenkel pairs, nearly all in halides, and a like calculation of neutral oxygen vacancies was 0.8 eV off."}}, "run_times": {"this_property": ["Our DFT code, r²SCAN single point, 2 runs (7 atoms): 5 s (50 k-points) and 8 s (256 k-points) on 4 vCPUs (AMD EPYC).", "Our DFT code, r²SCAN single point with band energies, 4 runs (7 atoms, 50 k-points): from 6 s (bands at 19 k-points) to 8 s (bands at 56 k-points) on 4 vCPUs (AMD EPYC), summing to 28 s.", "Our DFT code, HSE06 single point with band energies (7 atoms, 108 k-points, bands at 3 k-points): 36 s on 16 vCPUs (Intel Xeon).", "Our DFT code, r²SCAN single point with band energies (7 atoms, 108 k-points, bands at 4 k-points): 7 s on 4 vCPUs (Intel Xeon).", "Our DFT code, r²SCAN DFPT Γ-point phonons, permittivity and Born charges with their ground state (7 atoms, 108 k-points, further k-points of its own for the field's response): 50 s on 16 vCPUs (Intel Xeon).", "pydefect, finite-size charge corrections, 17 runs: 2 to 4 s each on 4 vCPUs (AMD EPYC), summing to 46 s.", "Its runs, timed or not, include those on the perfect crystal, and any on an element, but not those behind its hull of competing phases."]}}